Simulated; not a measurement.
{"formula": "CsGeSbTe3", "space_group": "P2_1/m", "property": "effective masses", "method": {"name": "r²SCAN+rVV10 without spin–orbit coupling or phonons, as the bare bands' conductivity masses, averaged over each edge's carriers at 300 K", "program": "The DFT code and BoltzTraP2 26.3.1", "known_error": "In our tests against HSE06 with spin–orbit coupling, r²SCAN's mean masses were 8% off for the electrons of 12 semiconductors and 13% off for the holes of nine, which were mostly too light."}, "notes": ["A carrier's mass is the harmonic mean over directions.", "The distance to the next band is the least at one k-point, among the states within 0.1 eV of the edge.", "Spin–orbit coupling on its heavy atoms can change the masses markedly.", "Coordinates of k are in the reciprocal axes of the conventional cell.", "The remaining notes are on the crystal's structure and ground state.", "Without spin–orbit coupling, a narrow gap in r²SCAN+rVV10 of a compound of Sb, Te, Hg or Tl can be too wide as well as too narrow."], "values": {"electron_mass_mₑ": 0.32, "electron_masses_by_direction_mₑ": {"along b": 0.12, "at 3° from a": 0.85, "at 3° from the normal to the ab plane": 5.0}, "electron_density_of_states_mass_mₑ": 0.81, "effective_density_of_conduction_states_at_300_K_per_cm3": 1.8e+19, "conduction_bottom_at": "near k = (0, 0, 0.22)", "distance_to_the_next_conduction_band_eV": 0.34, "hole_mass_mₑ": 0.5, "hole_masses_by_direction_mₑ": {"along b": 0.23, "along c": 0.62, "normal to the bc plane": 11}, "hole_density_of_states_mass_mₑ": 1.5, "effective_density_of_valence_states_at_300_K_per_cm3": 4.6e+19, "valence_top_at": "near k = (0.09, 0.17, −0.5)", "distance_to_the_next_valence_band_eV": 0.27}, "structure": {"cell": {"a": 9.611, "b": 4.256, "c": 12.07, "beta": 112.88}, "sites": [["Cs", "2e", 0.05, 0.25, 0.2839], ["Ge", "2e", 0.433, 0.25, 0.5488], ["Sb", "2e", 0.5259, 0.25, 0.156], ["Te", "2e", 0.291, 0.25, 0.9079], ["Te", "2e", 0.6507, 0.25, 0.7706], ["Te", "2e", 0.7489, 0.25, 0.4255]], "relaxed_in": "r²SCAN+rVV10", "starting_structure": "a calculated one from the Alexandria database"}, "ground_state": {"method": "r²SCAN+rVV10", "program": "dft", "energy_above_hull_meV_per_atom": 18, "magnetic_order": "none"}, "run_times": {"this_property": ["r²SCAN+rVV10 single point with band energies, 6 runs (12 atoms, 60 k-points): from 20 s (bands at 39 k-points) to 47 s (bands at 320 k-points) on 16 vCPUs, summing to 3.3 min.", "r²SCAN+rVV10 single point with band energies (12 atoms, 60 k-points, bands at 2 k-points): 34 s on 4 vCPUs (Intel Xeon).", "BoltzTraP2, band interpolation and Boltzmann transport (12 atoms, 5 bands, 730 irreducible k-points): 16 s on 4 vCPUs (Intel Xeon).", "Together these used 56 vCPU-minutes."]}}